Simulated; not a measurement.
{"fragment": "SiH2CH3", "formula": "SiCH5", "covered_by": "F*, 18 in the cell, or 14.5 a nm²", "face": "tetragonal MoSi₂(112)", "about": "Part of a network of reactions for the thermal atomic layer deposition of MoSi2 on itself. The slab was cut from the crystal at rev-vdW-DF2's lattice (a = 3.215, c = 7.867 Å), and is 8.3 Å thick, with its lowest 57% of atoms held and Si outermost. In rev-vdW-DF2 it had the lowest surface energy of 19 endings of 9 low-index faces that aren't polar, each in its smallest cell, at chemical potentials midway between those of the film's equilibria with its two neighbouring solids. In rev-vdW-DF2's tests of this slab with Cl, CO and an adatom, a finer k-mesh than the energies' moved an energy of adsorption by up to 0.02 eV (1.8%), a wider cell (where the site was the same) by 0.03 eV (2.3%), and more held layers by 0.09 eV (7.4%), where the percentages are of those energies' mean size. Its outer atoms shift off their symmetric places, in patterns that lie within 0.02 eV a cell of one another. The film is taken to be this form of the crystal, though it may grow in another, or be amorphous.", "method": "Plane-wave PAW DFT in our DFT code. rev-vdW-DF2 made the structures and vibrations, from starts that learned potentials proposed, and r²SCAN+rVV10, optB88-vdW and RPBE are single points on those structures. optB88-vdW is close kin to rev-vdW-DF2, so their agreement shows little. RPBE has no dispersion, so it binds large fragments too weakly, to the slab and to each other. A star marks what is adsorbed. Energies are electronic, with no zero-point energy unless they say so. PET-MAD ran with D3 dispersion. The slab is Mo24Si60, with its lowest 48 atoms held, in a cell of 1.24 nm² by 25 Å, with a dipole correction. Its k-mesh is 2×2 shifted for structures and 3×3 for energies, which are extrapolated from a Gaussian smearing of 0.2 eV. Each energy had a search for lower electronic states. rev-vdW-DF2's also tested for a magnet, and the other methods have spin only where it found one. In a bond or a structure the slab's atoms are marked (s) and the layer's (l), and z is from the slab's highest atom under the layer alone. Atoms count as bonded within 1.22 times the sum of their covalent radii plus 0.1 Å, and hollows of different stacking aren't told apart. Wavenumbers are with the slab held still, so by the reduced mass the stretch of a bond to one of its atoms is too low, by up to about half where that atom is much the lighter. The layer is held still too, so the stretch of a heavy atom's bond to one of its light atoms can be several times too low. The layer's copies are spectators, and whatever the equation names is added to them. Every structure has that same count, which stay whole on the slab but are arranged anew, and its energy is taken against the layer alone, as its own search arranged it, which needn't be the lowest way. What is added can squeeze the spectators into the rest of a small cell, which can cost more than on a wide face at this coverage. Only a metal atom that is added, bare or in a complex, may bond to spectators, and not if one of its ligands is their like. Any other bond to one counts as another species, and so as another step. Whether such a layer would form, or last at a process's temperature, isn't tested here.", "the_layer_alone_in_rev-vdW-DF2": {"copies_by_their_bonds": {"F to 1 Si": 13, "F to 1 Mo and 1 Si": 3, "F to 2 Si": 2}, "it_rebuilds_the_face": "It moves atoms of the slab by up to about 1.5 Å."}, "known_errors": ["Against 9 binding energies of H, O and small molecules on Ru, Rh and Ir, derived from measurements, the mean absolute error was 0.33 eV (29% of the mean size) in rev-vdW-DF2, 0.49 (43%) in r²SCAN+rVV10, 0.33 (29%) in optB88-vdW and 0.29 (25%) in RPBE. In rev-vdW-DF2, all of them were too strong. RPBE's error is mostly that of NH₃ and two alkanes, which it binds too weakly or not at all. In rev-vdW-DF2, 7 differences between them of over 0.2 eV (0.61 on average) were 25% off, and 100% had the right sign. So rev-vdW-DF2 missed our pass mark (0.2 eV and 25%, with differences under 50% off and 85% right in sign). Trends between faces are barely tested. No measured case had a halogen, a precursor or a large ligand, or was on Mo or a compound.", "That check is of clean faces. Among spectators only two values were checked, water's binding among O on Ru and CO's barrier to burning among O on Rh (with 0.44 of a layer, against the measured 0.5), and the mean absolute error was 0.18 eV (20% of the mean size) in rev-vdW-DF2, 0.33 (37%) in r²SCAN+rVV10, 0.18 (21%) in optB88-vdW and 0.27 (30%) in RPBE. These are too few for a pass.", "A lower arrangement may exist. A fragment that is no step's reactant has seldom had such a start.", "Of 161 random states and tops on covered faces, a search twice as long from another seed found one lower by over 0.1 eV for 29 (18%), by 1.12 eV at most, and only a higher one for 25. It found one for 1 of the 2 that had none.", "In 14 random cases with no spin in the narrower cells, VASP's r²SCAN+rVV10 gave the saddles' heights over their two ends within 0.008 eV of this program's on average (1.0% of their mean size), and 0.04 eV at worst."], "search": "The learned potential PET-MAD relaxed 56 starts, and then 32 changes to the lowest. Some were set aside, as one of the slab's atoms left its site (22 starts); it bonded to a spectator (4 starts); a spectator rose out of contact with the slab (2 starts). Another learned potential relaxed the lowest again. DFT relaxed 5 of the proposed structures.", "reaction": "CH4(g) + SiH4(g) → SiH2CH3* + 1.5 H2(g)", "its_energy_eV": {"covered": {"rev-vdW-DF2": 0.24, "r²SCAN+rVV10": 0.23, "optB88-vdW": 0.0, "RPBE": 1.29, "range": "1.29 eV, 293% of their mean size (0.24 eV without RPBE)", "signs": "too near zero to tell"}, "clean": {"rev-vdW-DF2": -0.62, "r²SCAN+rVV10": -0.67, "optB88-vdW": -0.66, "RPBE": -0.16}}, "rise_from_the_clean_face_eV": {"rev-vdW-DF2": 0.86, "r²SCAN+rVV10": 0.9, "optB88-vdW": 0.66, "RPBE": 1.45, "range": "0.79 eV, 82% of their mean size (0.24 eV without RPBE)", "signs": "agree"}, "in_rev-vdW-DF2": {"bonded": "Si to 1 Si", "bonded_on_the_clean_face": "Si to 1 Si", "bonds_to_the_slab_Å": {"Si5–Si(s)": [2.44]}, "own_bonds_Å": {"C1–H2": 1.09, "C1–H3": 1.1, "C1–H4": 1.1, "C1–Si5": 1.87, "Si5–H6": 1.49, "Si5–H7": 1.49}, "bader_charge_e": 0.39, "bader_charges_e": {"C1": -0.73, "H2": 0.06, "H3": 0.04, "H4": 0.03, "Si5": 2.23, "H6": -0.62, "H7": -0.63}, "work_function_eV": {"the_layer_alone": 6.87, "with_it": 6.29}, "wavenumbers_cm-1": "107 116 142 167 195 250 445 632 669 700 839 876 911 1245 1409 1418 2165 2181 2958 3040 3081", "to_the_nearest_spectators_Å": ["H3–F(l) 2.36", "H2–F(l) 2.48", "H7–F(l) 2.61"], "structure_Å": "C1 0.00 0.00 2.69; H2 -0.32 0.95 2.25; H3 -0.84 -0.70 2.70; H4 0.29 0.20 3.73; Si5 1.50 -0.76 1.87; H6 2.76 -0.08 2.30; H7 1.56 -2.22 2.17; Si(s) 1.73 -0.67 -0.55; F(l) -2.48 -1.86 1.46; F(l) -1.54 2.37 0.62; F(l) 1.37 -4.52 0.97"}, "notes_on_the_results": {"doubts": ["SiH2CH3*, with the layer, moves an atom of the slab by about 2.06 Å, so it doesn't simply lie on the face as that was cut."]}, "run_times": ["a search for a fragment's layers with the learned potential PET-MAD (113 atoms): 2,383 s on 16 vCPUs (AMD EPYC).", "anneals by molecular dynamics, and relaxations with a learned potential, and not DFT (102 atoms): 85 s on one shared H100.", "relaxations with a learned potential, and not DFT, 2 runs (102 to 109 atoms): 3 s each on one shared H100.", "rev-vdW-DF2 relaxation of a slab in our DFT code, 10 runs (102 to 109 atoms): 80 to 307 s each on 16 vCPUs (AMD EPYC, Intel Xeon).", "rev-vdW-DF2 single point on a slab in our DFT code, with a search for lower electronic states, 3 runs (102 to 109 atoms): 19 to 319 s each on 16 vCPUs (AMD EPYC).", "a search for a fragment's poses with the learned potential PET-MAD (91 atoms): 334 s on 16 vCPUs (AMD EPYC).", "a search for a fragment's poses among spectators with the learned potential PET-MAD (109 atoms): 588 s on 16 vCPUs (AMD EPYC).", "r²SCAN+rVV10 single point on a slab in our DFT code, with a search for lower electronic states, 2 runs (102 to 109 atoms): 132 to 274 s each on 16 vCPUs (AMD EPYC).", "optB88-vdW single point on a slab in our DFT code, with a search for lower electronic states, 2 runs (102 to 109 atoms): 37 to 108 s each on 16 vCPUs (AMD EPYC, Intel Xeon).", "RPBE single point on a slab in our DFT code, with a search for lower electronic states, 2 runs (102 to 109 atoms): 23 to 52 s each on 16 vCPUs (AMD EPYC, Intel Xeon).", "rev-vdW-DF2 force constants of an adsorbate by finite differences in our DFT code, 2 runs (109 atoms): 283 to 461 s each on 16 vCPUs (AMD EPYC)."]}